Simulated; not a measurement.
{"formula": "WFe5", "space_group": "F-43m", "property": "magnetic ground state among collinear orders", "method": {"name": "r²SCAN", "program": "dft", "known_error": "On metals of V to Ni other than oxides and halides in our tests, it told rightly whether a magnet has a net moment or is an antiferromagnet in 82 of 96, made strong magnets' net moments 14% too large on average, and gave moments to 13 of 22 that have no magnetic order. Its competing phases and elements may have used any of our builds. Put on one zero, their energies agreed within 0.13 meV per atom in nine of ten, but about one magnetic run in fifty ended in another state."}, "notes": ["The moments are spins alone, and a site's is that within a sphere whose radius is about 0.4 of its atom's shortest bond.", "A label such as Fe1 counts that element's sites, in the structure's order.", "The values with spin–orbit coupling rest on a further run, with no atom moved and the spins started along c. All the others leave it out.", "Moments that are too large can reverse the polarisation's sign, as they do in iron.", "r²SCAN puts the magnetic metals Cr, Fe and Co too low in energy beside many of their compounds, so one that has been made can seem unstable, most of all where that element is among its competing phases.", "In our tests r²SCAN made most magnetic metals' net moments too large, a few by over half. A weak moment can be several times too large, and even a large one may not be real.", "The magnetic orders were compared without spin–orbit coupling, which is strong on W, and can change which is lowest."], "caution": "Some of these results are doubtful; see the notes after them.", "structure": {"cell": {"a": 6.675}, "sites": [["W", "4a", 0, 0, 0], ["Fe", "4c", 0.25, 0.25, 0.25], ["Fe", "16e", 0.6249, 0.6249, 0.6249]], "relaxed_in": "r²SCAN", "starting_structure": "a calculated one from the Alexandria database"}, "values": {"magnetic_order": "ferrimagnetic", "kind_of_order_is_decided_in_this_method": true, "net_moment_μB_per_formula_unit": 11.51, "magnetisation_T": 1.8, "site_moments_μB": {"W": -0.75, "Fe1": 3.09, "Fe2": 2.48}, "spin_polarisation_at_fermi_level_percent": -39, "with_spin_orbit": {"sizes_of_spin_moments_μB": {"W": 0.73, "Fe": {"from": 2.48, "to": 3.09}}, "net_spin_moment_μB_per_formula_unit": 11.54}, "without_it_on_the_same_k_points": {"sizes_of_spin_moments_μB": {"W": 0.74, "Fe": {"from": 2.48, "to": 3.09}}, "net_spin_moment_μB_per_formula_unit": 11.57}, "list_of_orders": [{"order": "parallel spins on Fe1 and Fe2 with W opposed", "energy_meV_per_magnetic_atom": 0}, {"order": "spins opposed in 1/4 of the Fe2–Fe2 pairs at 2.36 Å and 1/4 of the Fe1–Fe2 pairs at 2.77 Å", "energy_meV_per_magnetic_atom": 113}, {"order": "spins opposed in 1/3 of the Fe2–Fe2 pairs at 2.36 Å and 1/3 of the Fe1–Fe2 pairs at 2.77 Å", "energy_meV_per_magnetic_atom": 156}]}, "ground_state": {"method": "r²SCAN", "program": "dft", "energy_above_hull_meV_per_atom": 171}, "notes_on_the_results": {"notes": ["By their coarse meshes of k-points, the list's energies can be several meV off.", "The polarisation is averaged over about 0.1 eV, and is negative since it favours the minority spin.", "Another structure of this formula, one from Alexandria in space group P4/mmm, lies 98 meV per atom below the crystal.", "This is the lowest state found from 12 collinear starts. The list's distances and energies, per Fe, are from rougher runs with fewer k-points, on the structure relaxed from parallel spins. With the two compared states relaxed and with the full k-points, the best other state whose large spins aren't parallel lies 104 meV per Fe higher. The list leaves out further states, from +162 up."]}}